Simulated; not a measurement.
{"material": "amorphous SiO₂/largely crystalline HfO₂ with an oxide layer of 50% Ca and 50% Dy", "family": "dipole layers between amorphous silica and largely crystalline hafnia", "design": {"dopant": "Ca", "codopant": "Dy", "share": 50}, "added_cations_1e14_per_cm2": {"Ca": 3.63, "Dy": 3.63}, "method": "Learned potentials made this structure. NEP89 quenched the two films, and PET-MAD relaxed them, and then, with every mass set to 25 u, melted the middle of the stack at 5000 K, held it at 3200 K for 4.5 ps, cooled it to 1400 K in 9 ps and then to 100 K, and relaxed it. r²SCAN in our DFT code at 500 eV (PAW, Γ point, dipole correction) then relaxed it for up to 12 steps, towards 0.12 eV/Å. Atoms tagged 0 stayed where the potentials put them, and those tagged 2 moved as one body. The undoped stacks' and crystalline oxides' values were calculated beforehand in our DFT code, with the same PAW files. A threshold shift is the vacuum step of a blank, which is the same stack with a layer of HfO₂, less this stack's. The learned potential is poor for open 4f shells, so it melted Y in place of Dy, and only the DFT relaxation tells the two apart. There Dy is trivalent, with its 4f electrons held in the core, so their levels are left out of the gap.", "check_against_measurements": "This method missed its check: for six elements, differences between mean shifts were 0.32 V off, where 0.25 was allowed and predicting no change gives 0.44. That supports a large change's direction, and not its size. The other quantities are unchecked. No measured shift was compared for Ca. Measured with Dy alone, in other stacks: about −0.25 V from a 1 nm cap, of which an unknown share reached the interface (Van Elshocht et al., Journal of Vacuum Science and Technology B 27, 209, 2009).", "limits": "There is no silicon channel, gate metal or fixed charge, and the layer was put at the interface by hand. The potentials have no explicit long-range electrostatics. PET-MAD's energies favour large dipoles more than r²SCAN's do, so it probably exaggerates differences between layers. The slab's free faces can set its gap. The melt's height is fixed by an assumed volume for each oxide, which the added thickness mostly repeats.", "note": "This is one small glass. Its step scatters from glass to glass by 0.6 to 1.2 V, depending on the layer, so only the mean of many is a prediction. A state's shares are as our DFT code divides it among the atoms, and another division would give other shares.", "caution": "Some of these results are doubtful; see the notes after them.", "zero_of_the_shifts": "The blank only adds HfO₂ to HfO₂, which should shift nothing, yet its vacuum step lies 0.26 ± 0.05 V from that of the stack with no layer, for an unknown cause. So the zero of these shifts is unsure by about that much, and those from the blank were mostly more negative than the measured ones.", "threshold_shift_of_all_cells_V": {"mean": -0.68, "standard_error": 0.082, "cells": 128, "mean_from_the_stack_with_no_layer": -0.415}, "r2SCAN": {"vacuum_step_hafnia_less_silica_eV": -0.247, "slab_gap_eV": 3.836, "highest_filled_state_shares": {"Si": 0.0, "O": 0.94, "Hf": 0.04, "Dy": 0.02, "Ca": 0.0}, "lowest_empty_state_shares": {"Si": 0.11, "O": 0.62, "Hf": 0.04, "Dy": 0.14, "Ca": 0.08}, "threshold_shift_V": -1.845, "largest_force_left_eV_per_angstrom": 0.083, "dopants": {"Ca": {"effective_coordination_number": 5.11, "oxygen_bond_angstrom": 2.346, "share_of_its_oxygens_on_Si": 0.39, "share_of_its_oxygens_on_Hf": 0.61}, "Dy": {"effective_coordination_number": 5.61, "oxygen_bond_angstrom": 2.259, "share_of_its_oxygens_on_Si": 0.43, "share_of_its_oxygens_on_Hf": 0.65}}, "Si_O_Si_bridges": 43, "oxygens_on_one_Si": 10, "O_O_bonds": 0}, "structure_from_the_learned_potentials": {"cell_angstrom": [10.5, 10.5, 29.0], "elements": "Si O Si Si Si O O O O Si O O Si O O O O O Si O O Si O O Si Si O Si O Si O O O O Si O O Si O Si O O O Si Si O Si Si Si O Si O O O Si O O O O O O O O Si O O O O O Si O O O Hf Hf Hf Hf Hf Hf O Hf O Hf O O O O O Hf Hf O O O O Hf O O O Hf O O O O O Hf O O O O Hf Hf Hf Hf O O O O O O O O Hf O Hf O O O Hf O O O O Hf O O O O Hf O Hf O O Hf O Dy O O O Ca Dy O Dy Ca O O Ca O Dy O O O Ca", "tags": "111101100011101111100011001001100010010001111001001111000110010000110111121221211111212122211222211112121211212212112211112112211122112222221222111111111111111111", "positions_angstrom": [[9.479, 8.623, 11.902], [8.535, 9.933, 11.957], [5.838, 6.751, 11.136], [2.137, 6.97, 9.506], [8.864, 7.868, 6.48], [1.136, 3.065, 9.977], [1.15, 5.654, 9.61], [5.533, 2.681, 6.817], [7.373, 4.471, 6.177], [2.384, 2.802, 9.032], [3.03, 9.433, 12.595], [9.43, 4.119, 10.413], [5.285, 3.222, 14.612], [10.433, 10.126, 8.708], [4.27, 9.847, 10.316], [8.823, 1.19, 9.967], [9.262, 7.953, 10.406], [3.19, 1.668, 9.806], [8.022, 7.451, 9.513], [9.747, 3.645, 5.528], [7.304, 3.575, 8.621], [9.928, 2.061, 5.908], [6.765, 6.201, 12.375], [2.183, 7.511, 11.015], [4.35, 5.27, 8.937], [6.373, 3.944, 7.327], [4.797, 6.182, 16.244], [0.784, 9.171, 7.696], [3.167, 4.187, 8.818], [3.59, 5.027, 16.209], [0.667, 4.801, 12.077], [6.188, 0.344, 5.798], [8.029, 0.079, 7.644], [1.421, 7.861, 8.381], [0.568, 4.453, 10.535], [2.064, 2.247, 7.569], [4.922, 0.519, 8.151], [5.901, 1.486, 12.152], [10.311, 8.581, 6.559], [8.949, 4.845, 6.31], [3.718, 6.763, 9.016], [3.85, 3.997, 14.898], [9.294, 7.435, 12.983], [8.517, 4.503, 9.13], [4.523, 0.787, 9.676], [1.906, 10.106, 7.012], [2.13, 1.106, 6.436], [8.806, 1.02, 11.615], [5.07, 1.144, 6.651], [5.334, 5.141, 7.668], [4.462, 9.391, 11.856], [4.874, 7.849, 11.816], [5.592, 1.624, 10.559], [7.909, 5.848, 9.73], [7.746, 10.481, 6.038], [3.649, 1.097, 5.852], [9.071, 6.394, 5.804], [5.194, 5.412, 10.375], [5.148, 2.555, 13.106], [9.815, 1.931, 7.537], [0.899, 1.515, 5.437], [5.461, 10.465, 12.583], [9.45, 4.824, 7.867], [9.256, 0.728, 8.476], [8.181, 7.773, 7.964], [7.981, 8.925, 5.598], [5.501, 2.131, 15.754], [7.483, 1.775, 12.255], [8.751, 1.072, 5.321], [1.818, 8.387, 12.347], [6.589, 7.82, 10.118], [2.216, 5.775, 15.753], [6.781, 5.914, 18.005], [6.909, 8.967, 23.25], [6.74, 4.687, 19.576], [8.659, 6.383, 22.151], [5.156, 1.131, 22.149], [3.322, 4.856, 19.519], [5.156, 6.381, 22.152], [6.423, 4.409, 14.606], [8.629, 1.739, 17.929], [8.486, 6.76, 16.166], [8.568, 7.059, 18.112], [3.254, 6.54, 18.287], [1.655, 10.262, 23.62], [8.611, 5.883, 19.933], [10.412, 4.974, 21.672], [4.232, 8.885, 17.427], [10.408, 8.97, 23.251], [1.656, 6.381, 22.156], [10.404, 10.224, 21.667], [1.55, 6.209, 20.075], [1.715, 0.81, 20.102], [3.405, 10.219, 21.665], [10.408, 3.718, 23.253], [6.908, 2.244, 21.861], [1.655, 2.568, 23.676], [5.045, 8.842, 19.839], [5.94, 6.539, 14.395], [3.7, 4.08, 17.508], [5.205, 6.152, 20.023], [8.658, 7.819, 23.678], [1.38, 8.519, 16.539], [5.156, 10.26, 23.622], [5.201, 7.394, 18.315], [10.408, 7.5, 21.861], [7.114, 8.443, 18.407], [8.783, 2.316, 16.061], [8.655, 10.26, 23.626], [3.466, 10.153, 19.482], [8.658, 1.132, 22.15], [3.408, 8.967, 23.249], [0.117, 10.18, 19.536], [1.657, 7.821, 23.679], [5.157, 0.904, 19.952], [6.81, 0.631, 17.837], [6.909, 10.217, 21.665], [3.406, 7.494, 21.864], [3.242, 10.135, 15.246], [10.455, 5.896, 17.897], [1.86, 8.946, 19.378], [6.722, 10.06, 19.552], [10.407, 2.252, 21.858], [1.888, 0.235, 16.483], [1.757, 3.692, 19.49], [6.908, 7.494, 21.862], [8.654, 5.01, 23.622], [1.382, 7.374, 18.259], [8.639, 0.516, 19.874], [9.581, 4.66, 14.38], [5.157, 2.568, 23.675], [3.403, 4.967, 21.669], [0.06, 4.659, 19.582], [4.989, 3.662, 19.741], [6.905, 4.968, 21.667], [3.406, 2.245, 21.862], [5.155, 5.009, 23.625], [3.406, 3.716, 23.252], [8.659, 2.568, 23.678], [1.654, 1.133, 22.147], [3.27, 0.864, 17.829], [5.158, 7.819, 23.676], [6.907, 3.716, 23.25], [1.657, 5.011, 23.632], [3.335, 7.984, 15.325], [1.29, 1.684, 15.385], [4.204, 6.421, 13.731], [9.98, 8.365, 18.8], [2.458, 5.246, 13.426], [5.059, 2.295, 18.028], [5.696, 8.366, 14.934], [8.9, 5.347, 12.532], [10.494, 6.806, 15.191], [9.444, 3.172, 19.025], [0.481, 9.211, 11.993], [7.971, 4.454, 16.244], [7.083, 3.271, 18.146], [10.147, 2.478, 14.426], [10.43, 0.572, 17.767], [1.653, 7.46, 13.645], [9.998, 1.683, 12.415], [5.415, 10.322, 15.921]]}, "structure_after_r2SCAN": {"cell_angstrom": [10.5, 10.5, 29.0], "elements": "Si O Si Si Si O O O O Si O O Si O O O O O Si O O Si O O Si Si O Si O Si O O O O Si O O Si O Si O O O Si Si O Si Si Si O Si O O O Si O O O O O O O O Si O O O O O Si O O O Hf Hf Hf Hf Hf Hf O Hf O Hf O O O O O Hf Hf O O O O Hf O O O Hf O O O O O Hf O O O O Hf Hf Hf Hf O O O O O O O O Hf O Hf O O O Hf O O O O Hf O O O O Hf O Hf O O Hf O Dy O O O Ca Dy O Dy Ca O O Ca O Dy O O O Ca", "tags": "111101100011101111100011001001100010010001111001001111000110010000110111121221211111212122211222211112121211212212112211112112211122112222221222111111111111111111", "positions_angstrom": [[9.454, 8.582, 11.923], [8.544, 9.916, 12.0], [5.84, 6.689, 11.108], [2.126, 6.95, 9.496], [8.864, 7.868, 6.48], [1.146, 3.067, 9.99], [1.131, 5.637, 9.552], [5.533, 2.681, 6.817], [7.373, 4.471, 6.177], [2.384, 2.802, 9.032], [3.021, 9.26, 12.677], [9.421, 4.068, 10.39], [5.21, 3.073, 14.619], [10.433, 10.126, 8.708], [4.176, 9.806, 10.35], [8.819, 1.166, 9.978], [9.241, 7.988, 10.396], [3.181, 1.652, 9.791], [8.019, 7.447, 9.513], [9.747, 3.645, 5.528], [7.304, 3.575, 8.621], [9.928, 2.061, 5.908], [6.75, 6.09, 12.326], [2.154, 7.465, 11.005], [4.35, 5.27, 8.937], [6.373, 3.944, 7.327], [4.753, 5.983, 16.158], [0.784, 9.171, 7.696], [3.167, 4.187, 8.818], [3.534, 4.864, 16.234], [0.61, 4.859, 12.027], [6.188, 0.344, 5.798], [8.029, 0.079, 7.644], [1.421, 7.861, 8.381], [0.546, 4.456, 10.5], [2.064, 2.247, 7.569], [4.922, 0.519, 8.151], [5.866, 1.396, 12.153], [10.311, 8.581, 6.559], [8.949, 4.845, 6.31], [3.718, 6.763, 9.016], [3.761, 3.811, 14.933], [9.218, 7.37, 12.964], [8.518, 4.495, 9.128], [4.487, 0.73, 9.684], [1.906, 10.106, 7.012], [2.13, 1.106, 6.436], [8.792, 1.002, 11.636], [5.07, 1.144, 6.651], [5.334, 5.141, 7.668], [4.423, 9.295, 11.879], [4.862, 7.762, 11.789], [5.576, 1.538, 10.56], [7.937, 5.846, 9.731], [7.746, 10.481, 6.038], [3.649, 1.097, 5.852], [9.071, 6.394, 5.804], [5.207, 5.358, 10.344], [5.073, 2.429, 13.106], [9.815, 1.931, 7.537], [0.899, 1.515, 5.437], [5.433, 10.372, 12.578], [9.45, 4.824, 7.867], [9.256, 0.728, 8.476], [8.181, 7.773, 7.964], [7.981, 8.925, 5.598], [5.45, 1.986, 15.764], [7.44, 1.709, 12.267], [8.751, 1.072, 5.321], [1.78, 8.256, 12.378], [6.569, 7.782, 10.094], [2.157, 5.628, 15.815], [6.677, 5.734, 18.051], [6.771, 8.763, 23.337], [6.603, 4.535, 19.664], [8.521, 6.179, 22.238], [5.019, 0.927, 22.236], [3.24, 4.713, 19.579], [5.019, 6.176, 22.24], [6.358, 4.25, 14.569], [8.506, 1.59, 18.015], [8.416, 6.639, 16.26], [8.481, 6.872, 18.213], [3.188, 6.405, 18.321], [1.518, 10.058, 23.707], [8.487, 5.688, 20.012], [10.274, 4.77, 21.759], [4.417, 8.556, 17.088], [10.27, 8.766, 23.338], [1.519, 6.177, 22.243], [10.266, 10.02, 21.754], [1.45, 6.07, 20.135], [1.528, 0.661, 20.189], [3.268, 10.015, 21.752], [10.27, 3.514, 23.34], [6.771, 2.04, 21.948], [1.517, 2.364, 23.764], [4.812, 8.743, 19.704], [5.764, 6.349, 14.26], [3.656, 3.951, 17.552], [5.095, 5.987, 20.102], [8.521, 7.615, 23.765], [1.283, 8.314, 16.541], [5.019, 10.056, 23.709], [5.127, 7.235, 18.293], [10.271, 7.296, 21.948], [7.059, 8.247, 18.607], [8.659, 2.22, 16.153], [8.518, 10.056, 23.713], [3.28, 10.139, 19.649], [8.521, 0.928, 22.238], [3.27, 8.763, 23.336], [-0.045, 9.985, 19.598], [1.52, 7.617, 23.767], [5.033, 0.777, 20.049], [6.687, 0.459, 17.896], [6.772, 10.013, 21.752], [3.269, 7.29, 21.951], [3.113, 9.998, 15.29], [10.355, 5.704, 17.969], [1.786, 8.886, 19.208], [6.566, 9.905, 19.614], [10.269, 2.048, 21.945], [1.778, 0.019, 16.564], [1.673, 3.552, 19.53], [6.771, 7.29, 21.949], [8.517, 4.806, 23.71], [1.299, 7.184, 18.288], [8.496, 0.336, 19.949], [9.6, 4.562, 14.401], [5.02, 2.364, 23.762], [3.266, 4.763, 21.756], [-0.037, 4.482, 19.66], [4.868, 3.486, 19.789], [6.767, 4.764, 21.754], [3.269, 2.041, 21.949], [5.018, 4.805, 23.712], [3.268, 3.512, 23.34], [8.521, 2.364, 23.766], [1.517, 0.929, 22.234], [3.211, 0.647, 17.88], [5.02, 7.615, 23.763], [6.77, 3.512, 23.338], [1.52, 4.807, 23.719], [3.268, 7.836, 15.271], [1.12, 1.476, 15.502], [4.041, 6.172, 13.59], [9.912, 8.147, 18.905], [2.248, 5.032, 13.561], [4.972, 2.121, 18.054], [5.545, 8.208, 14.644], [8.898, 5.258, 12.559], [10.387, 6.736, 15.245], [9.357, 2.978, 19.136], [0.469, 9.132, 12.04], [7.793, 4.346, 16.321], [6.984, 3.109, 18.236], [10.029, 2.361, 14.537], [10.263, 0.365, 17.837], [1.551, 7.31, 13.648], [9.956, 1.704, 12.446], [5.377, 10.132, 15.804]]}, "notes_on_the_results": {"known_limit": "Where our DFT code holds a lanthanide's 4f shell in the core, it uses pslibrary's PAW files with an added f projector. That projector was set by agreement with VASP, so a repeat in VASP isn't wholly independent. "}, "run_times": ["melt and quench of 2 cells with the learned potential PET-MAD, 64 runs (162 atoms): 2,986 to 5,353 s each on 4 vCPUs (AMD EPYC, Intel Xeon).", "r²SCAN relaxation in our DFT code, 128 runs (162 atoms): 137 to 1,012 s each on 16 vCPUs (AMD EPYC, Intel Xeon).", "HSE06 single point in our DFT code, 4 runs (162 atoms): 480 to 729 s each on 16 vCPUs (AMD EPYC)."]}